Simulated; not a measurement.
{"formula": "Na3UNp2S6", "space_group": "C2/m", "property": "electric field gradients and quadrupole couplings", "method": {"name": "r²SCAN", "program": "dft", "known_error": "In our tests on 74 crystals, none a known magnet or with a U, 83 quadrupole couplings lay typically 10% from the measured ones, but small ones can be far off, and in four salts with nearly degenerate d orbitals Fe's Mössbauer splittings were mostly 1.6 to 3 times too large."}, "notes": ["The gradients are for atoms at rest. Vzz is the tensor's principal value of largest size. A coupling is the size of eQVzz/h, for the isotope's tabulated quadrupole moment Q (Stone, IAEA, INDC(NDS)-0833, 2021). A site's number counts its element's sites in the structure's order.", "Spin–orbit coupling is left out, which can move the gradients at and beside U and Np. In our tests it moved some heavy elements' by next to nothing, and Bi's in Bi₂Se₃ by over half.", "The gradients are those of the magnetic state, whose order, uneven filling of the orbitals or slight distortion can give a site a gradient or an asymmetry that the structure's symmetry forbids. Where it makes a site's atoms differ, the largest is given. An NQR line leaves out the hyperfine field of that order, which would split it.", "The remaining notes are on the crystal's structure and ground state.", "A partly filled 5f shell has several states in r²SCAN, and a calculation can end in one that is up to 0.1 eV per atom above the lowest, with another gap and another ranking of the magnetic orders.", "The ground state's moments on uranium and neptunium are the spins alone, without the orbital moments that spin–orbit coupling brings. The real moments on uranium and neptunium, and their order, may be quite different, or they may vanish.", "r²SCAN puts the filled 5f levels of uranium and neptunium too high and the empty ones too low, so the real gap may be much wider than r²SCAN's.", "The ground state's two gaps alone don't show whether spin–orbit coupling has inverted the bands.", "With spin–orbit coupling a gap in r²SCAN is usually too narrow, unless the bands are inverted, so it needn't be nearer the real one than the gap without.", "r²SCAN can choose the wrong magnetic order, or give one to a crystal that really has none."], "values": {"sites": {"Na1": {"Vzz_1e21_V_per_m2": -0.064, "asymmetry": 0.78, "Vzz_axis": "at 50° to its shortest bond (to S)", "isotope": "23Na", "quadrupole_coupling_size_MHz": 0.16, "highest_NQR_line_MHz": 0.088}, "Na2": {"Vzz_1e21_V_per_m2": -0.081, "asymmetry": 0.2, "Vzz_axis": "at 44° to its shortest bond (to S)", "isotope": "23Na", "quadrupole_coupling_size_MHz": 0.205, "highest_NQR_line_MHz": 0.103}, "U": {"Vzz_1e21_V_per_m2": null}, "Np": {"Vzz_1e21_V_per_m2": null}, "S1": {"Vzz_1e21_V_per_m2": 0.32, "asymmetry": 0.69, "isotope": "33S", "quadrupole_coupling_size_MHz": 0.536, "highest_NQR_line_MHz": 0.289}, "S2": {"Vzz_1e21_V_per_m2": 0.16, "asymmetry": 0.1, "isotope": "33S", "quadrupole_coupling_size_MHz": 0.269, "highest_NQR_line_MHz": 0.135}}}, "structure": {"cell": {"a": 7.085, "b": 12.294, "c": 7.045, "beta": 109.52}, "sites": [["Na", "2a", 0, 0, 0], ["Na", "4g", 0, 0.3329, 0], ["U", "2d", 0, 0.5, 0.5], ["Np", "4h", 0, 0.1666, 0.5], ["S", "4i", 0.2463, 0, 0.7333], ["S", "8j", 0.244, 0.3335, 0.7342]], "relaxed_in": "r²SCAN", "starting_structure": "a calculated one from the Alexandria database"}, "ground_state": {"method": "r²SCAN", "program": "dft", "energy_above_hull_meV_per_atom": 1, "magnetic_order": "antiferromagnetic"}, "notes_on_the_results": {"notes": ["In 10²¹ V/m², Vzz comes out as +7.32 (asymmetry 0.01) at U and +12.0 (asymmetry 0.38) at Np. That isn't given as a value, since the f shell may be partly filled, and this calculation can't be relied on for which of its orbitals are filled."]}, "run_times": {"this_property": ["r²SCAN single point with electric field gradients (24 atoms, 75 k-points, spin-polarised): 89 s on 16 vCPUs (Intel Xeon)."]}}